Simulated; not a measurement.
{"material": "Rh(001) on CoO-ended PtCoO₂(01−11) (delafossite structure)", "family": "metal films on metallic oxides", "design": {"metal": "Rh(001)", "substrate": "PtCoO2(01-11):CoO"}, "interface": "Rh(001) on CoO-ended PtCoO₂(01−11) (delafossite structure)", "metal_structure": "fcc", "model": "A clean film on a clean face, at 0 K. It is strained to a common cell with at least six of its atoms to a layer, and never to a smaller one or a multiple of that, even where the two lattices match, so it usually meets the face at many different sites. The work of adhesion is the work to part them, or twice the metal's surface energy if that is less. The contact angle follows from it by the Young–Dupré equation.", "method": "r²SCAN+rVV10 with PAW at 450 eV, in the DFT code. The learned potential PET-MAD searched for the face's reconstruction and the film's placing, and DFT relaxed the lowest that it found, with the ceramic's lower half held and the film's outer layers rigid. There is no dipole correction. Each material's crystal and surface energy, and an insulator's band edges, were calculated once beforehand, and aren't among this design's timed runs.", "check_against_measurements": {"summary": "No measurement of wetting was found for these crystals, so the values are unchecked. On insulating oxides and halides, the same method's changes were 0.73 J/m² off, against 0.84 for predicting none.", "properties": {}}, "warnings": ["This face's ending names its highest atoms, or an ionic crystal's highest cation, which needn't make up its whole outer plane.", "To fit the cell, the film is strained by over 7% in one direction, far more than a thick film would hold. The work to part is that strained film's, while the metal's surface energy, which sets the contact angle and caps the work of adhesion, is the unstrained one."], "caution": "Some of these results are doubtful; see the notes after them.", "work_of_adhesion_J_per_m2": 3.04, "work_to_part_J_per_m2": 3.04, "work_to_part_before_sides_relax_J_per_m2": 3.68, "work_to_part_by_PET_MAD_J_per_m2": 2.42, "given_back_as_sides_relax_J_per_m2": {"film": 0.39, "ceramic": 0.25}, "contact_angle_degrees": 91, "metal_surface_energy_J_per_m2": 3.08, "ceramic_surface_energy_mean_of_both_faces_J_per_m2": 2.37, "first_layer_above_highest_ceramic_atom_angstrom": 1.27, "first_layer_to_nearest_ceramic_atom": {"Rh–Co": {"least_angstrom": 2.2, "mean_angstrom": 2.94, "film_atoms": 14, "film_atoms_near_the_least": 3, "near_means_within_angstrom": 0.35}, "Rh–O": {"least_angstrom": 1.97, "mean_angstrom": 2.76, "film_atoms": 14, "film_atoms_near_the_least": 4, "near_means_within_angstrom": 0.35}, "Rh–Pt": {"least_angstrom": 2.51, "mean_angstrom": 3.15, "film_atoms": 14, "film_atoms_near_the_least": 6, "near_means_within_angstrom": 0.35}}, "in_the_top_angstrom_of_a_cell_of_the_bare_face": "2 Co, 3 O and 1 Pt", "area_angstrom2": 100.8, "film_principal_strains": [0.0741, -0.0656], "angle_as_laid_between_film_shortest_in_plane_bond_and_face_shortest_repeat_degrees": 29.0, "k_mesh": [5, 2, 1], "crystals": ["PtCoO₂ is indexed in R-3m, with a = 2.811 Å, c = 17.763 Å, as DFT relaxed it. It started from the Materials Project's entry mp-19210, which PET-MAD relaxed first."], "structure_relaxed_by_PET_MAD": {"cell_angstrom": [[0.439, 5.606, 0.0], [-17.765, 2.803, 0.0], [0.0, 0.0, 26.856]], "elements": ["Co", "Co", "O", "O", "Pt", "Pt", "O", "O", "Co", "Co", "O", "O", "Pt", "Pt", "O", "O", "Co", "Co", "O", "O", "Pt", "Pt", "O", "O", "Co", "Co", "O", "O", "Pt", "Pt", "O", "O", "Co", "Co", "O", "O", "Pt", "Pt", "O", "O", "Co", "Co", "O", "O", "Pt", "Pt", "O", "O", "Co", "Co", "O", "O", "Pt", "Pt", "O", "O", "Co", "Co", "O", "O", "Pt", "Pt", "O", "O", "Co", "Co", "O", "O", "Pt", "Pt", "O", "O", "Co", "Co", "O", "O", "Pt", "Pt", "O", "O", "Co", "Co", "O", "O", "Pt", "Pt", "O", "O", "Rh", "Rh", "Rh", "Rh", "Rh", "Rh", "Rh", "Rh", "Rh", "Rh", "Rh", "Rh", "Rh", "Rh", "Rh", "Rh", "Rh", "Rh", "Rh", "Rh", "Rh", "Rh", "Rh", "Rh", "Rh", "Rh", "Rh", "Rh", "Rh", "Rh", "Rh", "Rh", "Rh", "Rh", "Rh", "Rh", "Rh", "Rh", "Rh", "Rh", "Rh", "Rh", "Rh", "Rh", "Rh", "Rh", "Rh", "Rh", "Rh", "Rh", "Rh", "Rh", "Rh", "Rh", "Rh", "Rh"], "positions_angstrom": [[-8.231, 6.197, 14.216], [-8.593, 3.399, 14.075], [-3.632, 1.686, 13.905], [-3.435, 4.515, 13.884], [-5.628, 1.776, 13.582], [-5.42, 4.579, 13.635], [-7.616, 1.938, 13.427], [-7.396, 4.72, 13.404], [-2.227, 5.832, 13.342], [-2.442, 3.021, 13.386], [-15.07, 6.898, 13.415], [-15.248, 4.081, 13.437], [-17.05, 7.01, 13.105], [-17.232, 4.219, 13.086], [-1.452, 1.545, 12.72], [-1.247, 4.33, 12.722], [-14.362, 2.59, 12.718], [-14.148, 5.391, 12.725], [-9.076, 6.312, 12.461], [-9.327, 3.511, 12.336], [-11.047, 6.512, 12.268], [-11.276, 3.714, 12.12], [-12.998, 6.702, 11.985], [-13.232, 3.907, 11.946], [-8.351, 2.022, 11.728], [-8.13, 4.838, 11.72], [-2.959, 5.867, 11.583], [-3.184, 3.071, 11.596], [-4.949, 6.002, 11.289], [-5.169, 3.207, 11.296], [-6.936, 6.154, 11.077], [-7.161, 3.351, 11.071], [-2.222, 1.588, 10.949], [-2.004, 4.385, 10.948], [-15.104, 2.613, 10.916], [-14.883, 5.422, 10.92], [-17.072, 2.758, 10.608], [-16.851, 5.565, 10.611], [-0.842, 5.708, 10.282], [-1.061, 2.905, 10.282], [-13.719, 6.728, 10.187], [-13.95, 3.927, 10.176], [-9.06, 2.112, 10.001], [-8.841, 4.924, 9.997], [-11.038, 2.275, 9.75], [-10.818, 5.078, 9.75], [-13.007, 2.43, 9.48], [-12.787, 5.232, 9.48], [-7.674, 6.242, 9.348], [-7.894, 3.439, 9.348], [-3.0, 1.645, 9.217], [-2.78, 4.448, 9.217], [-4.97, 1.8, 8.974], [-4.75, 4.602, 8.974], [-6.936, 1.954, 8.698], [-6.716, 4.756, 8.698], [-1.615, 5.766, 8.533], [-1.835, 2.964, 8.533], [-14.471, 6.774, 8.41], [-14.691, 3.971, 8.41], [-16.448, 6.929, 8.209], [-16.667, 4.126, 8.209], [-0.876, 1.478, 7.899], [-0.656, 4.281, 7.899], [-13.736, 2.486, 7.626], [-13.516, 5.288, 7.626], [-8.399, 6.299, 7.599], [-8.619, 3.496, 7.599], [-10.42, 6.457, 7.448], [-10.639, 3.654, 7.448], [-12.31, 6.604, 7.067], [-12.529, 3.801, 7.067], [-7.585, 2.005, 6.96], [-7.365, 4.808, 6.96], [-2.328, 5.822, 6.787], [-2.547, 3.019, 6.787], [-4.332, 5.98, 6.63], [-4.552, 3.178, 6.63], [-6.264, 6.132, 6.308], [-6.484, 3.329, 6.308], [-1.513, 1.528, 6.148], [-1.293, 4.331, 6.148], [-14.582, 2.552, 6.06], [-14.363, 5.354, 6.06], [-16.44, 2.698, 5.924], [-16.221, 5.501, 5.924], [-0.187, 5.654, 5.5], [-0.406, 2.851, 5.5], [-7.181, 9.496, 15.995], [-9.773, 7.614, 15.395], [-10.039, 4.972, 15.511], [-11.548, 9.135, 14.618], [-12.154, 6.474, 15.216], [-13.831, 9.913, 15.355], [-14.721, 7.288, 15.411], [-16.253, 11.038, 15.575], [-17.287, 8.593, 15.431], [-19.038, 6.602, 15.649], [-19.819, 9.848, 15.601], [-21.483, 7.734, 15.82], [-22.545, 11.172, 15.876], [-6.258, 6.142, 15.756], [-5.616, 4.478, 17.65], [-6.663, 7.808, 17.664], [-8.294, 5.773, 17.472], [-9.21, 9.006, 17.563], [-10.761, 6.783, 17.588], [-11.872, 10.236, 17.253], [-13.134, 7.95, 17.384], [-14.728, 5.81, 17.526], [-15.569, 9.136, 17.37], [-17.156, 7.039, 17.557], [-18.037, 10.361, 17.436], [-19.576, 8.24, 17.594], [-20.459, 11.585, 17.567], [-21.975, 9.449, 17.63], [-7.21, 9.532, 19.462], [-8.667, 7.33, 19.462], [-10.125, 5.128, 19.462], [-11.142, 8.531, 19.462], [-12.6, 6.329, 19.462], [-13.617, 9.732, 19.462], [-15.075, 7.53, 19.462], [-16.092, 10.934, 19.462], [-17.55, 8.731, 19.462], [-19.007, 6.529, 19.462], [-20.025, 9.932, 19.462], [-21.482, 7.73, 19.462], [-22.5, 11.134, 19.462], [-6.192, 6.129, 19.462], [-5.683, 4.427, 21.356], [-6.701, 7.83, 21.356], [-8.158, 5.628, 21.356], [-9.176, 9.032, 21.356], [-10.634, 6.83, 21.356], [-11.651, 10.233, 21.356], [-13.108, 8.031, 21.356], [-14.566, 5.828, 21.356], [-15.584, 9.232, 21.356], [-17.041, 7.03, 21.356], [-18.059, 10.433, 21.356], [-19.516, 8.231, 21.356], [-20.534, 11.634, 21.356], [-21.991, 9.432, 21.356]]}, "structure_relaxed_by_DFT": {"cell_angstrom": [[0.439, 5.606, 0.0], [-17.765, 2.803, 0.0], [0.0, 0.0, 26.856]], "elements": ["Co", "Co", "O", "O", "Pt", "Pt", "O", "O", "Co", "Co", "O", "O", "Pt", "Pt", "O", "O", "Co", "Co", "O", "O", "Pt", "Pt", "O", "O", "Co", "Co", "O", "O", "Pt", "Pt", "O", "O", "Co", "Co", "O", "O", "Pt", "Pt", "O", "O", "Co", "Co", "O", "O", "Pt", "Pt", "O", "O", "Co", "Co", "O", "O", "Pt", "Pt", "O", "O", "Co", "Co", "O", "O", "Pt", "Pt", "O", "O", "Co", "Co", "O", "O", "Pt", "Pt", "O", "O", "Co", "Co", "O", "O", "Pt", "Pt", "O", "O", "Co", "Co", "O", "O", "Pt", "Pt", "O", "O", "Rh", "Rh", "Rh", "Rh", "Rh", "Rh", "Rh", "Rh", "Rh", "Rh", "Rh", "Rh", "Rh", "Rh", "Rh", "Rh", "Rh", "Rh", "Rh", "Rh", "Rh", "Rh", "Rh", "Rh", "Rh", "Rh", "Rh", "Rh", "Rh", "Rh", "Rh", "Rh", "Rh", "Rh", "Rh", "Rh", "Rh", "Rh", "Rh", "Rh", "Rh", "Rh", "Rh", "Rh", "Rh", "Rh", "Rh", "Rh", "Rh", "Rh", "Rh", "Rh", "Rh", "Rh", "Rh", "Rh"], "positions_angstrom": [[-8.198, 6.161, 14.226], [-8.603, 3.419, 14.064], [-3.622, 1.685, 13.901], [-3.423, 4.52, 13.86], [-5.625, 1.781, 13.552], [-5.404, 4.579, 13.586], [-7.619, 1.936, 13.418], [-7.374, 4.71, 13.369], [-2.212, 5.836, 13.321], [-2.427, 3.028, 13.373], [-15.062, 6.903, 13.407], [-15.231, 4.077, 13.435], [-17.036, 7.015, 13.053], [-17.222, 4.216, 13.057], [-1.446, 1.55, 12.695], [-1.244, 4.334, 12.697], [-14.349, 2.59, 12.701], [-14.132, 5.391, 12.716], [-9.084, 6.301, 12.446], [-9.327, 3.504, 12.319], [-11.049, 6.502, 12.203], [-11.278, 3.702, 12.118], [-13.005, 6.7, 11.954], [-13.234, 3.903, 11.935], [-8.358, 2.014, 11.728], [-8.136, 4.83, 11.712], [-2.962, 5.868, 11.569], [-3.188, 3.066, 11.582], [-4.947, 5.999, 11.291], [-5.168, 3.202, 11.288], [-6.934, 6.149, 11.075], [-7.158, 3.343, 11.065], [-2.219, 1.59, 10.945], [-2.002, 4.384, 10.945], [-15.107, 2.612, 10.904], [-14.887, 5.42, 10.906], [-17.067, 2.76, 10.611], [-16.846, 5.564, 10.611], [-0.835, 5.708, 10.283], [-1.055, 2.904, 10.283], [-13.725, 6.728, 10.18], [-13.951, 3.927, 10.176], [-9.07, 2.112, 9.998], [-8.852, 4.923, 9.991], [-11.038, 2.275, 9.75], [-10.818, 5.078, 9.75], [-13.007, 2.43, 9.48], [-12.787, 5.232, 9.48], [-7.674, 6.242, 9.348], [-7.894, 3.439, 9.348], [-3.0, 1.645, 9.217], [-2.78, 4.448, 9.217], [-4.97, 1.8, 8.974], [-4.75, 4.602, 8.974], [-6.936, 1.954, 8.698], [-6.716, 4.756, 8.698], [-1.615, 5.766, 8.533], [-1.835, 2.964, 8.533], [-14.471, 6.774, 8.41], [-14.691, 3.971, 8.41], [-16.448, 6.929, 8.209], [-16.667, 4.126, 8.209], [-0.876, 1.478, 7.899], [-0.656, 4.281, 7.899], [-13.736, 2.486, 7.626], [-13.516, 5.288, 7.626], [-8.399, 6.299, 7.599], [-8.619, 3.496, 7.599], [-10.42, 6.457, 7.448], [-10.639, 3.654, 7.448], [-12.31, 6.604, 7.067], [-12.529, 3.801, 7.067], [-7.585, 2.005, 6.96], [-7.365, 4.808, 6.96], [-2.328, 5.822, 6.787], [-2.547, 3.019, 6.787], [-4.332, 5.98, 6.63], [-4.552, 3.178, 6.63], [-6.264, 6.132, 6.308], [-6.484, 3.329, 6.308], [-1.513, 1.528, 6.148], [-1.293, 4.331, 6.148], [-14.582, 2.552, 6.06], [-14.363, 5.354, 6.06], [-16.44, 2.698, 5.924], [-16.221, 5.501, 5.924], [-0.187, 5.654, 5.5], [-0.406, 2.851, 5.5], [-7.167, 9.529, 15.955], [-9.766, 7.602, 15.381], [-10.03, 4.986, 15.548], [-11.534, 9.191, 14.656], [-12.152, 6.467, 15.169], [-13.864, 9.88, 15.323], [-14.706, 7.285, 15.385], [-16.24, 11.04, 15.545], [-17.343, 8.623, 15.422], [-19.018, 6.576, 15.622], [-19.85, 9.861, 15.599], [-21.47, 7.718, 15.774], [-22.575, 11.192, 15.82], [-6.236, 6.14, 15.735], [-5.59, 4.479, 17.604], [-6.673, 7.816, 17.61], [-8.261, 5.738, 17.5], [-9.225, 8.993, 17.528], [-10.752, 6.806, 17.569], [-11.849, 10.218, 17.222], [-13.16, 7.952, 17.393], [-14.707, 5.808, 17.496], [-15.6, 9.152, 17.352], [-17.15, 7.033, 17.515], [-18.051, 10.365, 17.41], [-19.56, 8.226, 17.553], [-20.472, 11.585, 17.535], [-21.961, 9.456, 17.566], [-7.215, 9.53, 19.407], [-8.672, 7.328, 19.407], [-10.13, 5.126, 19.407], [-11.148, 8.529, 19.407], [-12.605, 6.327, 19.407], [-13.623, 9.73, 19.407], [-15.08, 7.528, 19.407], [-16.098, 10.932, 19.407], [-17.555, 8.73, 19.407], [-19.012, 6.527, 19.407], [-20.03, 9.931, 19.407], [-21.487, 7.729, 19.407], [-22.505, 11.132, 19.407], [-6.198, 6.127, 19.407], [-5.689, 4.425, 21.301], [-6.706, 7.829, 21.301], [-8.164, 5.626, 21.301], [-9.181, 9.03, 21.301], [-10.639, 6.828, 21.301], [-11.656, 10.231, 21.301], [-13.114, 8.029, 21.301], [-14.571, 5.827, 21.301], [-15.589, 9.23, 21.301], [-17.046, 7.028, 21.301], [-18.064, 10.431, 21.301], [-19.521, 8.229, 21.301], [-20.539, 11.632, 21.301], [-21.996, 9.43, 21.301]]}, "notes_on_the_results": {"known_limit": "There is no Hubbard U, and no spin unless the metal is a magnet, so the oxide's metal ions at the cut face may be poorly described. "}, "run_times": ["search of a film's placings with PET-MAD (144 atoms): 172 s on 16 vCPUs (AMD EPYC).", "r²SCAN+rVV10 relaxation of a slab, 5 runs (56 to 144 atoms): 34 to 1,302 s each on 16 vCPUs (AMD EPYC)."]}